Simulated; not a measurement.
{"formula": "Mn5V(PO4)6", "space_group": "P1", "property": "orbital make-up of the electronic states", "method": {"name": "r²SCAN+U (U = 1.7 eV on Mn and 1 eV on V), with Löwdin's projections of the states", "program": "our DFT code", "known_error": "In our tests on eleven compounds of Cr to Ni, VASP's U, which acts on other orbitals than our DFT code's, gave the d states 1 to 9 points more of the valence edge, in one made the lowest empty state another band's, and moved the d states' centre up by up to 0.4 eV and the anion's p down by up to 0.6 in the five where those were compared, while another choice of orbitals often changes a share by 10 to 60% of itself."}, "notes": ["Our DFT code projects the states on free atoms' orbitals, made orthogonal by Löwdin's method, and our own script averages over energy, so counts and shares are approximate.", "A shell's centre is the mean energy of the middle 80% of its filled states, over all its element's atoms, and its marks are the means around their 10% and 90% points. Its count includes its share of the bonds, so a formally empty shell has one too.", "What a shell has below the lowest energy that is counted, as in the 2s bands of N, O and F, is left out, so its count can be short.", "Energies are from the valence-band top, and states are counted down to −12 eV. A shell may have gaps between its marks, so its centre is a mean and needn't be a level. Weight in a distant band can pull a mark far out, and the centre too.", "The U lowers the filled states of the shell that it acts on and raises the empty ones, so these figures depend on its size.", "The shares of the highest filled and the lowest empty state are means over any states that are degenerate with them. Those within 0.3 eV can differ, since a flatter band nearby can outweigh that state.", "The rest of the states lies in shells that aren't named, such as most elements' outer s, or in no orbital, as between the atoms. Most metals' empty p shells aren't projected on, so their neighbours' counts and shares take in part of that weight.", "The remaining notes are on the crystal's structure and ground state.", "In our tests on oxides, the gap in r²SCAN with a U missed measured ones by 0.5 eV on average, and was about as often too wide as too narrow.", "r²SCAN+U can choose the wrong magnetic order, or give one to a crystal that really has none.", "With a U, an order of the d orbitals can distort a crystal far more than it really does."], "caution": "The crystal's structure or ground state is in some doubt; see the notes after the results.", "values": {"filled_shells": {"Mn 3d": {"electrons_per_atom": 4.9, "centre_eV": -3.3, "lower_mark_eV": -6.6, "upper_mark_eV": -0.7}, "V 3d": {"electrons_per_atom": 2.9, "centre_eV": -3.55, "lower_mark_eV": -7.7, "upper_mark_eV": 0.0}, "P 3p": {"electrons_per_atom": 1.0, "centre_eV": -5.92, "lower_mark_eV": -7.4, "upper_mark_eV": -2.9}, "O 2p": {"electrons_per_atom": 5.0, "centre_eV": -3.74, "lower_mark_eV": -7.5, "upper_mark_eV": -1.2}}, "shares_within_0.3_eV_of_the_valence_band_top_percent": {"O 2p": 42, "Mn 3d": 32, "V 3d": 19, "P 3p": 1, "the rest": 5}, "shares_within_0.3_eV_of_the_conduction_band_bottom_percent": {"Mn 3d": 57, "O 2p": 30, "P 3p": 2, "the rest": 11}, "shares_of_the_highest_filled_state_percent": {"V 3d": 47, "O 2p": 34, "Mn 3d": 14, "P 3p": 1, "the rest": 4}, "shares_of_the_lowest_empty_state_percent": {"Mn 3d": 61, "O 2p": 24, "P 3p": 3, "the rest": 12}, "other_spins_edge_below_the_valence_band_top_eV": 0.05, "other_spins_edge_above_the_conduction_band_bottom_eV": 0.47, "top_and_bottom_have_opposite_spins": true}, "structure": {"cell": {"a": 8.344, "b": 8.432, "c": 8.528, "alpha": 60.42, "beta": 61.22, "gamma": 89.98}, "sites": [["Mn", "1a", 0, 0, 0], ["Mn", "1a", 0.0672, 0.3502, 0.2964], ["Mn", "1a", 0.499, 0.4976, 0.007], ["Mn", "1a", 0.5671, 0.8534, 0.2906], ["Mn", "1a", 0.6382, 0.2082, 0.5865], ["V", "1a", 0.1356, 0.7133, 0.58], ["P", "1a", 0.3169, 0.8088, 0.0894], ["P", "1a", 0.3201, 0.3941, 0.7932], ["P", "1a", 0.3241, 0.1108, 0.4925], ["P", "1a", 0.8039, 0.8875, 0.515], ["P", "1a", 0.8161, 0.3139, 0.7968], ["P", "1a", 0.8294, 0.6107, 0.0716], ["O", "1a", 0.0038, 0.6839, 0.8446], ["O", "1a", 0.131, 0.8409, 0.1078], ["O", "1a", 0.1379, 0.2308, 0.9246], ["O", "1a", 0.1414, 0.0678, 0.6919], ["O", "1a", 0.3082, 0.6114, 0.1139], ["O", "1a", 0.3138, 0.4157, 0.9671], ["O", "1a", 0.3167, 0.7757, 0.2864], ["O", "1a", 0.3184, 0.2772, 0.3], ["O", "1a", 0.3214, 0.5897, 0.6274], ["O", "1a", 0.3301, 0.9416, 0.4635], ["O", "1a", 0.4981, 0.9658, 0.891], ["O", "1a", 0.5032, 0.3656, 0.6585], ["O", "1a", 0.5087, 0.1601, 0.4757], ["O", "1a", 0.6319, 0.3514, 0.9176], ["O", "1a", 0.6317, 0.7289, 0.7382], ["O", "1a", 0.6396, 0.5404, 0.1043], ["O", "1a", 0.7768, 0.9009, 0.3459], ["O", "1a", 0.8049, 0.1201, 0.9724], ["O", "1a", 0.8085, 0.7777, 0.102], ["O", "1a", 0.8267, 0.083, 0.4896], ["O", "1a", 0.8318, 0.3031, 0.6147], ["O", "1a", 0.8608, 0.4529, 0.235], ["O", "1a", 0.9958, 0.8506, 0.4787], ["O", "1a", 0.9972, 0.4723, 0.6831]], "relaxed_in": "r²SCAN+U (U = 1.7 eV on Mn and 1 eV on V)", "starting_structure": "a calculated one from the Materials Project"}, "ground_state": {"method": "r²SCAN+U", "program": "our DFT code", "energy_above_hull_meV_per_atom": 41, "magnetic_order": "ferrimagnetic"}, "notes_on_the_results": {"notes": ["The remaining notes are on the crystal's structure and ground state.", "The crystal's relaxation began in space group R3 with 36 atoms in the primitive cell, and didn't keep that symmetry.", "The electrons with a U may settle in several states, and this is the lowest that a search found in this cell."]}, "run_times": {"this_property": ["Our DFT code, r²SCAN+U single point with density of states (36 atoms, 5×5×5 k-mesh, 576-point k-mesh for the density of states, spin-polarised): 31 min on 16 vCPUs (Intel Xeon)."]}}